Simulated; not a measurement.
{"formula": "Sr3SnN", "space_group": "Pm-3m", "property": "relaxed structure and formation energy", "method": {"name": "r²SCAN+rVV10", "program": "dft", "known_error": "On compounds with a large volume per atom in our tests, it missed measured formation enthalpies by 0.06 eV per atom and volumes by 1.7% on average. Its competing phases and elements may have used one too. Put on one zero, their energies agreed within 0.13 meV per atom in nine of ten, but about one magnetic run in fifty ended in another state."}, "notes": ["A learned potential took the relaxation's first steps, and DFT finished it. No distortion of lower symmetry was looked for, except any that an order of spins or orbitals brings, so the crystal may be unstable against one.", "The values with spin–orbit coupling rest on a further run, with no atom moved and the spins started along c. All the others leave it out.", "The hull is built from a list of measured and predicted phases of these elements, in the same method. Most of those were relaxed by a learned potential and then loosely by DFT, which in a few left the potential's cell as it was.", "The states at the Fermi level are averaged over about 0.1 eV.", "Our list of phases has no other structure of this formula, so none was compared."], "caution": "Some of these results are doubtful; see the notes after them.", "values": {"formation_energy_eV_per_atom": -0.817, "energy_above_hull_meV_per_atom": 10, "cohesive_energy_eV_per_atom": 3.64, "band_gap_eV": 0.0, "states_at_fermi_level_per_eV_per_atom": 0.76, "unenhanced_sommerfeld_coefficient_mJ_per_K2_per_mol_of_atoms": 1.78, "density_g_per_cm3": 4.64, "volume_Å3_per_atom": 28.32, "magnetic_order": "ferromagnetic", "kind_of_order_is_decided_in_this_method": false, "net_moment_μB_per_formula_unit": 0.4, "formation_energy_with_spin_orbit_eV_per_atom": -0.821, "band_gap_with_spin_orbit_eV": 0.0, "dimensions_of_bonding": 3, "is_polar": false, "nearest_neighbours_Å": {"Sr–N": 2.61, "Sr–Sn": 3.69}, "neighbours": {"Sr": "2 N at 2.61 Å (180° apart), 8 Sr at 3.69 Å and 4 Sn at 3.69 Å", "Sn": "12 Sr at 3.69 Å [cuboctahedron]", "N": "6 Sr at 2.61 Å [NSr₆ octahedron]"}, "lowest_mixture_of_other_formulas": [{"formula": "Sr7Sn3N2", "space_group": "Pmna", "share_of_atoms": 0.8, "formation_energy_eV_per_atom": -0.853, "structure_is_from": "OQMD"}, {"formula": "Sr2N", "space_group": "R-3m", "share_of_atoms": 0.2, "formation_energy_eV_per_atom": -0.724, "structure_is_from": "the Materials Project"}], "energy_above_that_mixture_meV_per_atom": 10}, "structure": {"cell": {"a": 5.212}, "sites": [["Sr", "3c", 0, 0.5, 0.5], ["Sn", "1a", 0, 0, 0], ["N", "1b", 0.5, 0.5, 0.5]], "relaxed_in": "r²SCAN+rVV10", "before_relaxation": {"source": "a calculated one, made by putting other elements into a structure from the Materials Project or the Crystallography Open Database and relaxing it with the learned potential PET-OMat", "space_group": "Pm-3m", "cell": {"a": 5.25}, "sites": [["Sr", "3c", 0, 0.5, 0.5], ["Sn", "1a", 0, 0, 0], ["N", "1b", 0.5, 0.5, 0.5]]}}, "notes_on_the_results": {"notes": ["The formation energy is relative to fcc Sr (ferromagnetic in r²SCAN+rVV10, unlike the real metal; the moments lower it by about 8 meV per atom), grey Sn and N₂ molecules.", "The relaxed crystal is itself among the listed phases, one from OQMD.", "The magnetic order is undecided, since the lowest states are too close to rank with confidence. DFT often gives a metal weak moments that the real one lacks, so this one's may not be real.", "Its states at the Fermi level have no value with spin–orbit coupling, since the ground state and the further runs with it and without it don't all have the same net moment, which may or may not be the coupling's doing.", "The moments vanish in a run with spin–orbit coupling, so the magnetic order that is given may exist only without it."]}, "run_times": {"relaxation_and_ground_state": ["The learned potential PET-MAD, first guess at the structure, which DFT may not use (5 atoms): 9 s on 4 vCPUs (AMD EPYC).", "r²SCAN+rVV10 single point, 8 runs: from 6 s (5 atoms, 500 k-points, light settings) to 16 s (5 atoms, 686 k-points, spin-polarised) on 4 vCPUs (AMD EPYC), summing to 74 s.", "r²SCAN+rVV10 single point, 2 runs (10 atoms, spin-polarised, light settings): 9 s (250 k-points) and 10 s (216 k-points) on 16 vCPUs (AMD EPYC).", "r²SCAN+rVV10 relaxation (5 atoms, 256 k-points, 4 steps): 9 s on 4 vCPUs (AMD EPYC).", "r²SCAN+rVV10 single point with band energies (5 atoms, 686 k-points, bands at 78 k-points, spin-polarised): 11 s on 16 vCPUs (AMD EPYC).", "r²SCAN+rVV10 single point with density of states (5 atoms, 128 k-points, 1,024-point k-mesh for the density of states, spin-polarised): 14 s on 4 vCPUs (AMD EPYC).", "r²SCAN+rVV10+SOC single point with density of states (5 atoms, 128 k-points, 1,024-point k-mesh for the density of states): 39 s on 16 vCPUs (AMD EPYC).", "Together these used 25 vCPU-minutes."]}}